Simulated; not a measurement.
{"material": "amorphous SiO₂/largely crystalline HfO₂ with an oxide layer of 75% Tm and 25% Po", "family": "dipole layers between amorphous silica and largely crystalline hafnia", "design": {"dopant": "Po", "codopant": "Tm", "share": 75}, "added_cations_1e14_per_cm2": {"Po": 1.81, "Tm": 5.44}, "method": "Learned potentials made this structure. NEP89 quenched the two films, and PET-MAD relaxed them, and then, with every mass set to 25 u, melted the middle of the stack at 5000 K, held it at 3200 K for 4.5 ps, cooled it to 1400 K in 9 ps and then to 100 K, and relaxed it. r²SCAN in our DFT code at 500 eV (PAW, Γ point, dipole correction) then relaxed it for up to 12 steps, towards 0.12 eV/Å. Atoms tagged 0 stayed where the potentials put them, and those tagged 2 moved as one body. The undoped stacks' and crystalline oxides' values were calculated beforehand in our DFT code, with the same PAW files. A threshold shift is the vacuum step of a blank, which is the same stack with a layer of HfO₂, less this stack's. The learned potential is poor for open 4f shells, so it melted Lu in place of Tm, and only the DFT relaxation tells the two apart. There Tm is trivalent, with its 4f electrons held in the core, so their levels are left out of the gap.", "check_against_measurements": "This method missed its check: for six elements, differences between mean shifts were 0.32 V off, where 0.25 was allowed and predicting no change gives 0.44. That supports a large change's direction, and not its size. The other quantities are unchecked. No measured shift was compared for Po. No measured shift was compared for Tm.", "limits": "There is no silicon channel, gate metal or fixed charge, and the layer was put at the interface by hand. The potentials have no explicit long-range electrostatics. PET-MAD's energies favour large dipoles more than r²SCAN's do, so it probably exaggerates differences between layers. The slab's free faces can set its gap. The melt's height is fixed by an assumed volume for each oxide, which the added thickness mostly repeats.", "note": "This is one small glass. Its step scatters from glass to glass by 0.6 to 1.2 V, depending on the layer, so only the mean of many is a prediction. A state's shares are as our DFT code divides it among the atoms, and another division would give other shares.", "caution": "Some of these results are doubtful; see the notes after them.", "zero_of_the_shifts": "The blank only adds HfO₂ to HfO₂, which should shift nothing, yet its vacuum step lies 0.26 ± 0.05 V from that of the stack with no layer, for an unknown cause. So the zero of these shifts is unsure by about that much, and those from the blank were mostly more negative than the measured ones.", "threshold_shift_of_all_cells_V": {"mean": -0.529, "standard_error": 0.073, "cells": 125, "mean_from_the_stack_with_no_layer": -0.262}, "r2SCAN": {"vacuum_step_hafnia_less_silica_eV": -1.773, "slab_gap_eV": 3.589, "highest_filled_state_shares": {"O": 0.95, "Si": 0.01, "Hf": 0.02, "Po": 0.0, "Tm": 0.02}, "lowest_empty_state_shares": {"O": 0.48, "Si": 0.01, "Hf": 0.04, "Po": 0.44, "Tm": 0.02}, "threshold_shift_V": 0.224, "largest_force_left_eV_per_angstrom": 0.035, "dopants": {"Po": {"effective_coordination_number": 3.84, "oxygen_bond_angstrom": 2.102, "share_of_its_oxygens_on_Si": 0.43, "share_of_its_oxygens_on_Hf": 0.29}, "Tm": {"effective_coordination_number": 5.37, "oxygen_bond_angstrom": 2.208, "share_of_its_oxygens_on_Si": 0.42, "share_of_its_oxygens_on_Hf": 0.69}}, "Si_O_Si_bridges": 39, "oxygens_on_one_Si": 18, "O_O_bonds": 0}, "structure_from_the_learned_potentials": {"cell_angstrom": [10.5, 10.5, 29.0], "elements": "O O Si O O O O O O O Si O O O Si Si O O Si Si O O Si Si O O Si O Si Si O Si Si Si Si Si O Si Si O Si O Si O O O O O Si O O O O O O Si O O O O O O O Si O O Si O O O O O Hf O O Hf O O O O O Hf Hf Hf O Hf O O O O Hf O O O Hf O O Hf Hf O O O O O O O Hf O O O Hf Hf Hf O O O O O O O O Hf O O O Hf Hf Hf O Hf O Hf O O Hf O O O O Hf Hf Hf O O Po Tm Tm O Tm O O O O O O O Tm O Po O O O Tm Tm O", "tags": "010111010010110100001001011111000111000000000101000011110111110111111000211212212211112222212211112211211212211121122121221121121222211211221221111111111111111111111", "positions_angstrom": [[8.918, 8.432, 8.255], [5.592, 0.517, 10.911], [9.775, 1.052, 7.021], [7.986, 10.097, 10.064], [10.196, 8.276, 10.439], [7.67, 7.598, 10.59], [4.837, 8.443, 7.853], [0.036, 6.661, 12.521], [6.283, 1.078, 8.469], [0.777, 1.049, 6.434], [3.793, 4.688, 13.518], [5.702, 6.305, 5.425], [8.915, 0.126, 16.367], [4.553, 6.486, 9.8], [7.134, 6.383, 6.297], [1.516, 10.481, 12.176], [3.78, 4.45, 5.17], [2.109, 9.531, 5.309], [1.842, 8.138, 6.151], [5.511, 2.351, 7.823], [8.736, 5.968, 14.171], [2.535, 3.349, 7.124], [4.111, 5.93, 5.82], [8.648, 3.386, 10.286], [6.579, 3.515, 7.6], [8.569, 7.915, 16.234], [0.38, 1.493, 9.842], [5.45, 5.996, 16.277], [10.478, 10.26, 16.593], [8.683, 8.58, 9.847], [4.159, 5.885, 7.444], [8.142, 3.76, 7.323], [2.794, 3.078, 8.693], [10.342, 4.866, 16.43], [3.234, 5.701, 10.478], [0.798, 7.623, 11.434], [8.94, 2.442, 6.722], [2.239, 0.499, 6.007], [9.228, 8.556, 6.664], [8.087, 7.658, 5.895], [5.133, 6.892, 8.288], [8.111, 5.044, 6.298], [3.501, 2.99, 5.859], [4.367, 2.756, 8.892], [4.866, 2.257, 6.349], [0.72, 0.276, 10.792], [2.849, 6.98, 5.502], [7.55, 2.208, 10.425], [3.508, 9.333, 8.182], [3.264, 0.193, 7.288], [6.653, 6.576, 7.839], [2.259, 8.384, 7.72], [4.898, 8.764, 11.957], [2.019, 6.788, 10.73], [0.779, 6.208, 16.298], [4.311, 10.025, 11.176], [0.204, 7.961, 6.207], [2.637, 4.486, 9.563], [10.116, 2.716, 10.605], [3.704, 5.068, 11.926], [1.362, 8.85, 12.374], [0.791, 1.202, 16.733], [8.663, 4.085, 8.834], [6.883, 0.792, 9.972], [3.582, 9.683, 9.738], [8.457, 4.57, 11.374], [4.977, 6.8, 14.931], [1.786, 2.003, 9.259], [0.793, 0.86, 13.293], [9.102, 10.183, 6.412], [2.8, 1.732, 5.076], [9.939, 0.973, 8.641], [10.323, 7.965, 23.497], [4.972, 10.422, 20.213], [10.213, 7.013, 18.581], [6.823, 2.717, 23.499], [1.551, 4.955, 20.152], [1.576, 4.011, 23.871], [3.323, 1.242, 22.11], [5.01, 7.905, 19.83], [10.322, 9.217, 21.913], [3.323, 2.716, 23.497], [1.59, 1.062, 18.682], [10.26, 8.678, 19.871], [8.306, 3.043, 19.013], [1.639, 6.354, 18.223], [8.573, 1.572, 23.924], [3.323, 6.493, 22.112], [6.824, 6.492, 22.111], [8.572, 9.26, 23.871], [8.574, 5.38, 22.398], [8.594, 10.369, 20.272], [10.324, 6.494, 22.108], [1.572, 1.57, 23.922], [4.564, 2.27, 15.357], [6.786, 5.56, 18.416], [5.265, 0.43, 16.164], [10.179, 3.944, 19.754], [3.323, 7.966, 23.498], [5.073, 1.57, 23.923], [1.577, 10.277, 20.268], [1.652, 7.753, 19.859], [10.323, 1.243, 22.111], [4.913, 8.386, 15.238], [6.177, 6.392, 13.906], [5.074, 6.82, 23.923], [4.979, 6.535, 18.286], [6.822, 9.216, 21.915], [10.322, 3.967, 21.917], [6.836, 0.134, 18.27], [6.697, 9.208, 19.73], [8.287, 6.841, 17.901], [6.824, 7.965, 23.498], [3.618, 6.122, 14.326], [6.525, 8.098, 17.82], [5.069, 4.011, 23.872], [8.57, 4.012, 23.873], [3.382, 5.197, 18.231], [6.823, 1.243, 22.111], [2.908, 2.148, 19.533], [8.576, 6.82, 23.924], [5.073, 0.13, 22.398], [8.319, 7.941, 19.71], [0.05, 2.018, 19.477], [3.323, 3.966, 21.913], [3.514, 3.972, 19.806], [6.87, 4.155, 19.808], [1.572, 0.13, 22.396], [5.349, 2.934, 19.453], [5.073, 5.38, 22.399], [5.072, 9.26, 23.872], [8.572, 0.131, 22.398], [6.823, 3.965, 21.915], [5.047, 5.312, 20.278], [3.288, 8.988, 19.724], [1.571, 9.261, 23.869], [8.732, 5.162, 16.664], [3.134, 0.868, 14.84], [3.323, 9.215, 21.914], [10.323, 2.716, 23.499], [6.936, 4.559, 15.139], [1.572, 5.38, 22.399], [1.572, 6.82, 23.923], [8.668, 5.176, 20.328], [9.671, 4.498, 13.06], [1.408, 2.112, 14.779], [6.926, 9.535, 16.174], [2.803, 3.531, 14.059], [4.88, 1.244, 18.293], [6.343, 3.019, 16.157], [3.236, 7.696, 17.823], [0.926, 9.272, 15.781], [7.974, 8.799, 13.768], [3.172, 10.277, 18.077], [0.058, 3.813, 15.239], [3.117, 0.28, 11.997], [8.733, 1.071, 18.518], [10.463, 9.926, 18.249], [9.675, 7.844, 14.406], [8.096, 3.541, 13.91], [0.429, 4.384, 17.905], [3.629, 2.537, 16.985], [6.655, 7.805, 12.358], [3.298, 9.632, 15.944], [5.193, 3.961, 14.055]]}, "structure_after_r2SCAN": {"cell_angstrom": [10.5, 10.5, 29.0], "elements": "O O Si O O O O O O O Si O O O Si Si O O Si Si O O Si Si O O Si O Si Si O Si Si Si Si Si O Si Si O Si O Si O O O O O Si O O O O O O Si O O O O O O O Si O O Si O O O O O Hf O O Hf O O O O O Hf Hf Hf O Hf O O O O Hf O O O Hf O O Hf Hf O O O O O O O Hf O O O Hf Hf Hf O O O O O O O O Hf O O O Hf Hf Hf O Hf O Hf O O Hf O O O O Hf Hf Hf O O Po Tm Tm O Tm O O O O O O O Tm O Po O O O Tm Tm O", "tags": "010111010010110100001001011111000111000000000101000011110111110111111000211212212211112222212211112211211212211121122121221121121222211211221221111111111111111111111", "positions_angstrom": [[8.918, 8.432, 8.255], [5.597, 0.508, 10.912], [9.775, 1.052, 7.021], [7.996, 10.101, 10.065], [10.224, 8.283, 10.422], [7.704, 7.601, 10.579], [4.837, 8.443, 7.853], [0.094, 6.629, 12.464], [6.283, 1.078, 8.469], [0.777, 1.049, 6.434], [3.916, 4.563, 13.39], [5.702, 6.305, 5.425], [8.991, 0.028, 16.184], [4.586, 6.484, 9.795], [7.134, 6.383, 6.297], [1.515, 10.48, 12.155], [3.78, 4.45, 5.17], [2.109, 9.531, 5.309], [1.842, 8.138, 6.151], [5.511, 2.351, 7.823], [8.832, 5.914, 14.107], [2.535, 3.349, 7.124], [4.111, 5.93, 5.82], [8.636, 3.388, 10.284], [6.579, 3.515, 7.6], [8.704, 7.832, 16.177], [0.377, 1.499, 9.836], [5.572, 5.87, 16.169], [10.544, 10.178, 16.455], [8.71, 8.593, 9.842], [4.159, 5.885, 7.444], [8.142, 3.76, 7.323], [2.794, 3.078, 8.693], [10.453, 4.848, 16.308], [3.259, 5.698, 10.434], [0.836, 7.615, 11.399], [8.94, 2.442, 6.722], [2.239, 0.499, 6.007], [9.228, 8.556, 6.664], [8.087, 7.658, 5.895], [5.133, 6.892, 8.288], [8.111, 5.044, 6.298], [3.501, 2.99, 5.859], [4.367, 2.756, 8.892], [4.866, 2.257, 6.349], [0.694, 0.279, 10.79], [2.849, 6.98, 5.502], [7.547, 2.204, 10.426], [3.508, 9.333, 8.182], [3.264, 0.193, 7.288], [6.653, 6.576, 7.839], [2.259, 8.384, 7.72], [4.854, 8.77, 11.954], [2.069, 6.802, 10.697], [0.83, 6.228, 16.174], [4.297, 10.036, 11.158], [0.204, 7.961, 6.207], [2.624, 4.499, 9.531], [10.113, 2.725, 10.597], [3.781, 5.019, 11.835], [1.384, 8.847, 12.35], [0.796, 1.147, 16.633], [8.663, 4.085, 8.834], [6.886, 0.79, 9.967], [3.574, 9.679, 9.733], [8.451, 4.558, 11.384], [5.077, 6.648, 14.825], [1.791, 2.005, 9.271], [0.79, 0.838, 13.29], [9.102, 10.183, 6.412], [2.8, 1.732, 5.076], [9.939, 0.973, 8.641], [10.393, 7.937, 23.331], [5.05, 10.407, 20.035], [10.296, 6.918, 18.516], [6.892, 2.689, 23.333], [1.632, 4.933, 20.01], [1.646, 3.982, 23.705], [3.393, 1.214, 21.944], [5.089, 7.878, 19.694], [10.391, 9.188, 21.747], [3.393, 2.688, 23.331], [1.658, 1.016, 18.538], [10.34, 8.621, 19.731], [8.398, 3.011, 18.86], [1.732, 6.332, 18.083], [8.643, 1.543, 23.758], [3.393, 6.465, 21.946], [6.894, 6.464, 21.945], [8.641, 9.232, 23.705], [8.643, 5.352, 22.233], [8.648, 10.362, 20.104], [10.394, 6.466, 21.942], [1.642, 1.541, 23.756], [4.644, 2.096, 15.099], [6.859, 5.492, 18.278], [5.323, 0.295, 15.98], [10.262, 3.916, 19.594], [3.393, 7.938, 23.333], [5.142, 1.542, 23.757], [1.656, 10.252, 20.113], [1.751, 7.731, 19.697], [10.392, 1.215, 21.945], [5.025, 8.237, 15.099], [6.258, 6.25, 13.783], [5.143, 6.792, 23.757], [5.069, 6.491, 18.166], [6.892, 9.187, 21.749], [10.392, 3.939, 21.751], [6.913, 0.09, 18.076], [6.776, 9.192, 19.556], [8.374, 6.756, 17.827], [6.894, 7.937, 23.332], [3.71, 5.952, 14.265], [6.61, 8.028, 17.688], [5.139, 3.982, 23.706], [8.639, 3.984, 23.707], [3.459, 5.163, 18.08], [6.893, 1.215, 21.946], [3.013, 2.128, 19.281], [8.645, 6.791, 23.758], [5.143, 0.101, 22.232], [8.395, 7.918, 19.581], [0.136, 1.998, 19.329], [3.392, 3.938, 21.748], [3.584, 3.943, 19.653], [6.945, 4.089, 19.652], [1.642, 0.102, 22.23], [5.41, 2.921, 19.241], [5.142, 5.352, 22.233], [5.142, 9.232, 23.706], [8.641, 0.103, 22.232], [6.892, 3.937, 21.75], [5.12, 5.279, 20.119], [3.382, 8.968, 19.565], [1.641, 9.232, 23.704], [8.839, 5.068, 16.579], [3.193, 0.703, 14.657], [3.393, 9.186, 21.748], [10.393, 2.688, 23.333], [7.017, 4.412, 15.067], [1.642, 5.352, 22.233], [1.642, 6.792, 23.758], [8.737, 5.153, 20.156], [9.736, 4.454, 12.985], [1.54, 2.062, 14.76], [7.012, 9.423, 15.986], [2.943, 3.368, 13.852], [4.954, 1.223, 18.067], [6.389, 2.869, 16.048], [3.343, 7.669, 17.661], [1.014, 9.201, 15.665], [7.962, 8.728, 13.788], [3.238, 10.245, 17.914], [0.235, 3.828, 15.105], [3.1, 0.321, 11.937], [8.812, 1.038, 18.321], [10.52, 9.848, 18.104], [9.708, 7.781, 14.342], [8.255, 3.43, 13.893], [0.573, 4.352, 17.761], [3.636, 2.423, 16.666], [6.631, 7.784, 12.317], [3.387, 9.494, 15.803], [5.325, 3.831, 13.892]]}, "notes_on_the_results": {"known_limit": "Where our DFT code holds a lanthanide's 4f shell in the core, it uses pslibrary's PAW files with an added f projector. That projector was set by agreement with VASP, so a repeat in VASP isn't wholly independent. "}, "run_times": ["melt and quench of 2 cells with the learned potential PET-MAD, 64 runs (165 atoms): 2,279 to 7,648 s each on 4 vCPUs (AMD EPYC, Intel Xeon).", "r²SCAN relaxation in our DFT code, 127 runs (165 atoms): 363 to 1,879 s each on 16 vCPUs (AMD EPYC, Intel Xeon).", "HSE06 single point in our DFT code, 4 runs (165 atoms): 775 to 1,304 s each on 16 vCPUs (AMD EPYC, Intel Xeon)."]}